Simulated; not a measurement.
{"formula": "CaNi2Cu", "space_group": "R3m", "property": "optical response and colour of a metal", "method": {"name": "r²SCAN", "program": "dft", "known_error": "In our tests on 21 metals, its reflectance near 633 nm missed the measured one by 4 percentage points in the median, but by 19 to 28 in copper, TiN and AuAl₂, and in an earlier test by 38 in VN."}, "notes": ["The spectrum is that of independent particles, without local fields or spin–orbit coupling. The free electrons' damping isn't calculated, but taken as 0.1 eV. The transitions between bands are smeared by 0.1 eV, and their lifetimes, which would smooth peaks and dips, are left out.", "A reflectance is a flat surface's at normal incidence, and the colour is that of its mirror reflection in daylight. They and ε are means over polarisations. The film is free-standing and has that mean ε, and the sunlight is AM1.5G. The sphere is far smaller than the wavelength, and a value for a range is a mean over photon energy.", "r²SCAN puts the filled d bands of Cu too high, so any transitions from them begin too low, in a true metal by some tenths of an eV. These are the figures of the magnetic order that is given, and can change much with that order. The plasma energy and colour can be far off if the moments are false.", "The lowest plasmon is taken as the first energy at which ε₁ rises through zero with an ε₂ under 2, or under 5 if that zero is sharp. The strongest peak of energy loss can lie far higher. Over 8 eV ε₁ often grazes zero, so the plasmon can be many eV wide, and another zero could have counted. Its energy hasn't been tested against measurement."], "caution": "The crystal's structure or ground state is in some doubt; see the notes after the results.", "values": {"unscreened_plasma_energy_of_free_electrons_eV": 4.75, "least_unscreened_plasma_energy_over_polarisations_eV": 3.19, "polarisation_of_plasmon_and_onset": "across c", "lowest_plasmon_eV": 8.41, "interband_onset_eV": null, "reflectance_percent": {"450 nm": 55, "550 nm": 55, "633 nm": 55, "650 nm": 55}, "permittivity_at_633_nm": {"ε1": -4.3, "ε2": 16}, "interband_ε2": {"0.5 eV": 24, "0.75 eV": 18, "1 eV": 15, "1.25 eV": 16, "1.5 eV": 23, "2 eV": 15, "3 eV": 9.1, "5 eV": 4.0}, "plasmonic_quality_−ε1/ε2_at_633_nm": 0.27, "colour_CIELAB": {"L*": 79, "a*": 0, "b*": 0, "C*": 1}, "sunlight_absorbed_by_an_opaque_piece_percent": 44, "daylight_through_a_10_nm_film_percent": 30, "width_of_hyperbolic_range_eV": 0.0, "absorption_of_a_small_sphere_in_water_um2_per_um3": {"400 to 700 nm": 16, "700 to 1350 nm": 5.6}, "mean_interband_ε2_from_800_to_2500_nm": 18}, "structure": {"cell": {"a": 4.025, "c": 14.458}, "sites": [["Ca", "3a", 0, 0, 0], ["Ni", "3a", 0, 0, 0.1898], ["Ni", "3a", 0, 0, 0.5103], ["Cu", "3a", 0, 0, 0.8082]], "relaxed_in": "r²SCAN", "starting_structure": "a calculated one from the Alexandria database"}, "ground_state": {"method": "r²SCAN", "program": "dft", "energy_above_hull_meV_per_atom": 60, "magnetic_order": "ferromagnetic", "kind_of_order_is_decided_in_this_method": false}, "notes_on_the_results": {"notes": ["The free electrons' plasma energy is 4.75 eV (5.4 across c and 3.2 along c). The plasmon is given for light polarised across c, where the crystal conducts best. That polarisation's ε₁ first rises through zero at 1.37 eV, but with an ε₂ of 24 that is too damped to count as a plasmon. The lowest zero that is sharp, or has little loss, is the plasmon at 8.41 eV.", "Up to 8 eV, the mean ε₂ of the transitions between bands has a local peak of 24 at 1.6 eV. For light polarised across c, the ε₂ of the transitions between bands is already over 1 at 0.3 eV, the lowest energy that is looked at, so no onset is given. A clear window, in which it stays under 1 just above the plasmon, is looked for only where the plasmon lies under 5 eV.", "At 633 nm, by axis, ε is −10 + 20i across c and 7.9 + 8.8i along c. Depending on the polarisation, it reflects 65% across c and 34% along c, a contrast of 31 points.", "The absorption of a small sphere of it in water has no strong, clear peak between 0.5 and 5 eV, but rises to 136 μm² per μm³ by 5 eV. The sphere's plasmon needs ε₁ near −3.5 and a small ε₂.", "From 1.47 eV to 3.88 eV, ε₁ is negative for one polarisation and positive for another, and that is the widest of several such stretches. But to count as hyperbolic it has to be larger in size than ε₂ in both, and no such range is 0.05 eV wide. Within that stretch it comes nearest at 2.53 eV, where ε is −8.8 + 13i across c and 6.7 + 9.9i along c.", "The remaining notes are on the crystal's structure and ground state.", "Another structure of this formula, one from OQMD in space group R-3m, lies 58 meV per atom below the crystal.", "The magnetic order is undecided, since the lowest states are too close to rank with confidence. DFT often gives a metal weak moments that the real one lacks, so this one's may not be real."]}, "run_times": {"this_property": ["r²SCAN single point with independent-particle optics (4 atoms, 4,000 k-points, 70 bands, k·p interpolation between the k-points, spin-polarised): 2.1 min on 16 vCPUs (Intel Xeon)."]}}